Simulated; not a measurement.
{"formula": "PbI2", "space_group": "P6_3mc", "property": "relaxed structure and formation energy", "method": {"name": "r²SCAN+rVV10", "program": "dft", "known_error": "On layered crystals in our tests, it missed measured formation enthalpies by 0.08 eV per atom and volumes by 1.9% on average. Its competing phases and elements may have used any of our builds. Put on one zero, their energies agreed within 0.13 meV per atom in nine of ten, but about one magnetic run in fifty ended in another state."}, "notes": ["A learned potential took the relaxation's first steps, and DFT finished it. No distortion of lower symmetry was looked for, except any that an order of spins or orbitals brings, so the crystal may be unstable against one.", "The values with spin–orbit coupling rest on a further run, with no atom moved. All the others leave it out. In our tests on four compounds of Pb, formation energies lay 0.12 eV per atom below measured enthalpies on average without the coupling, and 0.03 below with it.", "The hull is built from a list of measured and predicted phases of these elements, in the same method. Most of those were relaxed by a learned potential and then loosely by DFT, which in a few left the potential's cell as it was.", "Without spin–orbit coupling, which lowers free atoms of Tl, Pb, Bi and Po, the cohesive energy is too high.", "A label such as I1 counts that element's sites, in the structure's order.", "The formation energy is relative to fcc Pb and solid I₂.", "The list of phases keeps few compounds that are far from stable, so others may well be bound, and the lowest mixture would then be lower.", "Without spin–orbit coupling, the gap in r²SCAN+rVV10 of a halide of Tl or Pb is typically about 10% too narrow.", "With spin–orbit coupling a gap in r²SCAN+rVV10 is usually too narrow, so it needn't be nearer the real one than the gap without."], "values": {"formation_energy_eV_per_atom": -0.732, "energy_above_hull_meV_per_atom": 0, "cohesive_energy_eV_per_atom": 2.74, "band_gap_eV": 2.59, "gap_is_direct": true, "least_direct_gap_eV": 2.59, "density_g_per_cm3": 6.02, "volume_Å3_per_atom": 42.42, "magnetic_order": "none", "formation_energy_with_spin_orbit_eV_per_atom": -0.645, "band_gap_with_spin_orbit_eV": 1.73, "least_direct_gap_with_spin_orbit_eV": 1.73, "dimensions_of_bonding": 2, "is_polar": true, "nearest_neighbours_Å": {"Pb–I": 3.24}, "neighbours": {"Pb": "6 I at 3.24 Å [PbI₆ octahedron]", "I1": "3 Pb at 3.24 Å", "I2": "3 Pb at 3.24 Å"}, "lowest_mixture_of_other_formulas": [{"formula": "I2", "share_of_atoms": 0.667}, {"formula": "Pb", "share_of_atoms": 0.333}], "energy_above_that_mixture_meV_per_atom": -732}, "measured": ["Measured at an unlisted temperature: a = 4.557 Å and c = 13.958 Å (Wyckoff, Crystal Structures, volume 1, 1963; COD 9009140). The relaxed volume is 1.4% larger. In the measured cell, the relaxed fractional coordinates put every atom within 0.01 Å of its measured place.", "The measured band gap is 2.54 eV, at 1.5 K, taken here to be of the form with space group P6_3mc (quoted by Landolt–Börnstein).", "A measured gap includes the effects of vibrations and of spin–orbit coupling, which usually narrow it, and an optical one is lower again by the exciton's binding. Where the gap is indirect, a value that isn't said to be direct or indirect may be the lowest direct gap.", "Measured on PbI2 (P63mc): band gap 2.46 eV (nanostructure, 6 nm, band-edge photoluminescence peak wavelength).", "Measured on PbI2 (P63mc): band gap 2.44 eV (nanostructure, 27 nm, band-edge photoluminescence peak wavelength).", "Measured on PbI2 (P63mc): band gap 2.54 eV (nanostructure, 6 nm, 4 K, band-edge exciton photoluminescence peak wavelength).", "Measured on PbI2 (P-3m1): cohesive energy 1.97 eV per atom.", "Measured on PbI2 (P-3m1): cohesive energy 2.02 eV per atom (heats of formation).", "Measured on PbI2 (P-3m1): cohesive energy 140.5 kcal/mol, or 2.031 eV per atom (298 K).", "Measured on PbI2 (P-3m1): density 6.16 g/cm³ (specific gravity).", "Measured on PbI2 (P-3m1): density 6.2 g/cm³ (300 K).", "Measured on PbI2 (P-3m1): formation enthalpy -175.5 kJ/mol (standard enthalpy quoted from a thermochemical table).", "Measured on PbI2 (P-3m1): formation enthalpy -175 kJ/mol.", "Measured on PbI2 (trigonal, P-3m1): formation enthalpy -175.5 kJ/mol (298 K).", "Measured on PbI2 (P63mc): optical gap 2.55 eV (nanostructure, 4 nm, 4 K, exciton photoluminescence peak wavelength).", "Measured: volume 41.84 Å³/atom (diffraction)."], "structure": {"cell": {"a": 4.559, "c": 14.138}, "sites": [["Pb", "2b", "1/3", "2/3", 0], ["I", "2a", 0, 0, 0.1331], ["I", "2b", "1/3", "2/3", 0.3669]], "relaxed_in": "r²SCAN+rVV10", "before_relaxation": {"source": "a measured one from the Crystallography Open Database", "space_group": "P6_3mc", "cell": {"a": 4.557, "c": 13.958}, "sites": [["Pb", "2b", "1/3", "2/3", 0], ["I", "2a", 0, 0, 0.133], ["I", "2b", "1/3", "2/3", 0.367]]}}, "notes_on_the_results": {"notes": ["Through its 6 I, Pb shares edges with 6 Pb.", "The strongest bonds, judged by their lengths, form layers, and the shortest contact between those is I–I at 4.23 Å.", "Another structure of this formula, a measured one (COD 9009114) in space group P-3m1, is level with the crystal, and has nearly the same volume.", "The relaxed crystal is itself among the listed phases, one from the Materials Project, and the Materials Project or the COD lists a sample in its space group.", "No moments survive from a start with parallel spins.", "The band gap is direct, at Γ."]}, "run_times": {"relaxation_and_ground_state": ["r²SCAN+rVV10 single point, 2 runs (6 atoms, 50 k-points): 8 s and 9 s (spin-polarised) on 4 vCPUs (Intel Xeon 6975P-C).", "r²SCAN+rVV10 relaxation, 2 runs (6 atoms): 14 s (50 k-points, 7 steps) and 15 s (192 k-points, 4 steps) on 4 vCPUs (Intel Xeon 6975P-C).", "r²SCAN+rVV10 single point with band energies, 2 runs (6 atoms, 50 k-points): 5 s (bands at 3 k-points) and 21 s (bands at 44 k-points) on 4 vCPUs (Intel Xeon).", "r²SCAN+rVV10+SOC single point with band energies, 2 runs (6 atoms, 50 k-points): 18 s (bands at 8 k-points) and 51 s (with a search for the band edges over many further k-points) on 4 vCPUs (AMD EPYC).", "Together these used 9.4 vCPU-minutes."]}}